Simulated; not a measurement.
{"material": "amorphous Hf₅₈Zr₂₈La₁₄ oxynitride with 44% N", "family": "amorphous high-κ oxides", "design": {"base": "Hf", "second": "La", "second_percent": 14, "third": "Zr", "third_percent": 28, "fourth": null, "fourth_percent": 0, "nitrogen": 44}, "nominal_atomic_percent": {"Hf": 22.46, "La": 5.42, "N": 26.96, "O": 34.31, "Zr": 10.84}, "method": "The learned potential PET-MAD-S 1.6 cooled 6 melts of about 102 atoms (starting temperature 4400 to 4500 K) at 97 to 300 K/ps, with its pressure corrected to DFT's, to 45% of their starting temperature, and then to 300 K in a few ps. r²SCAN+rVV10 then relaxed each glass's atoms and volume at 0 K. Springs kept the hot anions from pairing. So fast a quench leaves more disorder than a real glass has, and the composition may really crystallise or unmix. VASP then calculated the cells in r²SCAN+rVV10 at one k-point, without spin. A cell counts as relaxed if no force is over 0.15 eV/Å. A learned potential proposes how the ions follow a strain or a field, and directions in which it slides are pinned. That can leave one cell's modulus a fifth too high. The moduli are Voigt's averages, an upper bound. Neighbours are counted within 1.32 times the cation's usual distance to its three nearest anions, and their means are over the cations. The mean bond length averages each kind of bond's median. The formation energy is from the elements' crystals and molecules, whose runs had their own cutoff and k-meshes, with no correction. The electrons' responses are plain r²SCAN's. The spectrum is of independent electrons on a finer mesh, with the empty bands raised by HSE06's shift. Tauc's line is fitted where α is 30,000 to 200,000 per cm, and no gap is given where it ends well below the cells' lowest transitions. The index is at 633 nm, from ε∞ in a finite field, with that spectrum's dispersion.", "check_against_measurements": {"summary": "Against measurements on dense films and bulk glasses of oxides and oxynitrides, this method's mean error, and its root-mean-square error in a change, were: density 1% low and 5% (45 cases); Young's modulus 18% low and 21% (29 cases); index 1% high and 3% (34 cases); dielectric constant κ 3% low and 37% (76 cases); Tauc gap 13% low and 23% (31 cases, and 1 with no value). Over amorphous materials of all sorts, they were 1% high and 2% for 50 bond lengths, and 1% high and 13% for 53 coordination numbers. No formation energy or thermal conductivity was compared.", "properties": {"density": {"bar": "met", "least_change_taken_as_resolved": "12%"}, "Young's modulus": {"bar": "missed, with an error in a change of 21% (23% among films), against a bar of 11% and 64% for predicting no change", "least_change_taken_as_resolved": "26%"}, "refractive index": {"bar": "missed, with an error in a change of 4.1% among films, against a bar of 3.5% and 19% for predicting no change", "least_change_taken_as_resolved": "7%"}, "dielectric constant κ": {"bar": "missed, with an error in a change of 37% (45% among films), against a bar of 15% and 90% for predicting no change", "least_change_taken_as_resolved": "57%"}, "Tauc gap": {"bar": "missed, with an error in a change of 23%, against a bar of 9% and 39% for predicting no change", "least_change_taken_as_resolved": "26%"}, "mean bond length": {"bar": "missed, with an error in a change of 2.7% among films, against a bar of 2% and 22% for predicting no change", "least_change_taken_as_resolved": "4%"}, "mean coordination number": {"bar": "missed, with an error in a change of 13% (15% among films), against a bar of 10% and 69% for predicting no change", "least_change_taken_as_resolved": "17%"}}}, "density_g_per_cm3": {"mean": 8.081, "standard_error": 0.049, "cells": 6}, "youngs_modulus_gpa": {"mean": 134.962, "standard_error": 8.479, "cells": 6}, "refractive_index": {"mean": 2.452, "standard_error": 0.009, "cells": 4}, "static_dielectric_constant": {"mean": 25.737, "standard_error": 0.983, "cells": 4}, "tauc_gap_ev": {"mean": 3.14, "standard_error": 0.085, "cells": 4}, "mean_coordination": {"mean": 5.949, "standard_error": 0.038, "cells": 6}, "mean_bond_length_angstrom": {"mean": 2.2, "standard_error": 0.005, "cells": 6}, "formation_energy_ev_per_atom": {"mean": -2.785, "standard_error": 0.009, "cells": 6}, "reuss_lower_bound_on_youngs_modulus_gpa": 120.645, "neighbours": {"Hf": {"N": {"number": 2.819, "median_distance_angstrom": 2.14}, "O": {"number": 2.942, "median_distance_angstrom": 2.114}}, "La": {"N": {"number": 2.273, "median_distance_angstrom": 2.545}, "O": {"number": 4.879, "median_distance_angstrom": 2.525}}, "N": {"Hf": {"number": 2.358, "median_distance_angstrom": 2.14}, "La": {"number": 0.455, "median_distance_angstrom": 2.545}, "Zr": {"number": 1.206, "median_distance_angstrom": 2.151}}, "O": {"Hf": {"number": 1.933, "median_distance_angstrom": 2.114}, "La": {"number": 0.767, "median_distance_angstrom": 2.525}, "Zr": {"number": 0.857, "median_distance_angstrom": 2.142}}, "Zr": {"N": {"number": 3.015, "median_distance_angstrom": 2.151}, "O": {"number": 2.727, "median_distance_angstrom": 2.142}}}, "spectrum": {"note": "Near and below the gap it includes the defect states that so fast a quench leaves.", "photon_energy_ev": [2.1, 2.6, 3.1, 3.6, 4.1, 4.6, 5.1, 5.6, 6.1], "epsilon_2": [0.0, 0.0, 0.041, 0.439, 1.634, 3.096, 4.298, 5.105, 5.654]}, "notes_on_the_results": {"remarks": ["1 of the 6 melts showed Bragg peaks at first, and ended amorphous only when cooled again, faster.", "HSE06's highest filled and lowest empty levels at Γ, which may be a defect's, lie 3.58, 3.18, 3.01, 3.17 eV apart in the cells. It puts the six levels on each side of the gap 0.79 eV further apart, on average, than r²SCAN does.", "Tauc's line is fitted to the cells' mean r²SCAN spectrum of independent electrons, raised by that much, where α is 30,000 to 200,000 cm⁻¹. α first reaches 10,000 cm⁻¹ at 3.35 eV and 100,000 cm⁻¹ at 4.05 eV.", "The cells' own indices are 2.456, 2.451, 2.471, 2.428, and those cells' mean density is 8.120 g/cm³."]}, "run_times": ["melt and quench on the learned potential PET-MAD-S 1.6 (with VASP's single points, to correct its pressure), 6 runs (101 to 103 atoms): 7,022 to 10,870 s each on 4 vCPUs (AMD EPYC).", "r²SCAN+rVV10 relaxation in VASP, 6 runs (101 to 103 atoms): 782 to 4,512 s each on 16 vCPUs (AMD EPYC).", "r²SCAN response to a field in VASP, 4 runs (101 to 103 atoms): 3,654 to 5,945 s each on 16 vCPUs (AMD EPYC).", "r²SCAN+rVV10 force constants in VASP, 4 runs (101 to 103 atoms): 813 to 1,852 s each on 16 vCPUs (AMD EPYC, Intel Xeon).", "r²SCAN+rVV10 elastic constants in VASP, 6 runs (101 to 103 atoms): 1,206 to 2,744 s each on 16 vCPUs (AMD EPYC, Intel Xeon).", "HSE06 levels in VASP, 4 runs (101 to 103 atoms): 379 to 656 s each on 16 vCPUs (AMD EPYC).", "r²SCAN optical spectrum in VASP, 4 runs (101 to 103 atoms): 1,246 to 1,779 s each on 16 vCPUs (AMD EPYC).", "r²SCAN response to a field in VASP (again, by damped steps, as the Born charges had missed their sum rule) (101 atoms): 3,484 s on 16 vCPUs (Intel Xeon)."]}